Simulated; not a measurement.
{"formula": "Ba5Eu8Zn4O21", "space_group": "I4/m", "property": "relaxed structure and formation energy", "method": {"name": "r²SCAN", "program": "dft", "known_error": "On oxides and halides in our tests, it missed measured formation enthalpies by 0.07 eV per atom and volumes by 1% on average. Its competing phases and elements may have used any of our builds. Put on one zero, their energies agreed within 0.13 meV per atom in nine of ten, but about one magnetic run in fifty ended in another state."}, "notes": ["A learned potential took the relaxation's first steps, and DFT finished it. No distortion of lower symmetry was looked for, except any that an order of spins or orbitals brings, so the crystal may be unstable against one.", "The hull is built from a list of measured and predicted phases of these elements, in the same method. Most of those were relaxed by a learned potential and then loosely by DFT, which in a few left the potential's cell as it was.", "A label such as Ba1 counts that element's sites, in the structure's order.", "Our list of phases has no other structure of this formula, so none was compared.", "r²SCAN puts Eu's filled 4f levels too high, which narrows the gap of a compound of divalent Eu or closes it, and its volume can be 5% too small. It also binds trivalent Eu too weakly, by about 0.6 eV for each Eu atom beyond its usual error, in our test against measurement.", "Beside the open 4f shell of trivalent Ce, Eu or Yb, the gap in r²SCAN usually opens at the 4f levels, and was 4 to 8 times too narrow in our tests on five oxides.", "r²SCAN can choose the wrong magnetic order, or give one to a crystal that really has none."], "caution": "Some of these results are doubtful; see the notes after them.", "values": {"formation_energy_eV_per_atom": -2.762, "energy_above_hull_meV_per_atom": 0, "cohesive_energy_eV_per_atom": 5.21, "band_gap_eV": 0.3, "gap_is_direct": false, "least_direct_gap_eV": 0.33, "density_g_per_cm3": 7.37, "volume_Å3_per_atom": 14.83, "magnetic_order": "ferromagnetic", "kind_of_order_is_decided_in_this_method": true, "net_moment_μB_per_formula_unit": 48.0, "dimensions_of_bonding": 3, "is_polar": false, "nearest_neighbours_Å": {"Zn–O": 1.98, "Eu–O": 2.31, "Ba–O": 2.65}, "neighbours": {"Ba1": "10 O (2 at 2.89 and 8 at 2.95 Å)", "Ba2": "10 O at 2.65 to 3.23 Å", "Eu1": "7 O (2 at 2.31, 4 at 2.41 and 1 at 2.55 Å)", "Eu2": "7 O (3 at 2.35, 2 at 2.37 and 2 at 2.43 Å)", "Zn": "5 O (1 at 1.98, 2 at 2.03 and 2 at 2.14 Å) [ZnO₅ square pyramid]", "O1": "4 Eu at 2.35 Å and 2 Ba at 2.89 Å", "O2": "1 Zn at 1.98 Å, 1 Eu at 2.55 Å and 4 Ba (1 at 2.65, 1 at 2.72 and 2 at 2.89 Å)", "O3 and O4": "1 Zn at 2.03 to 2.14 Å, 3 Eu at 2.31 to 2.43 Å and 2 Ba at 2.95 to 3.23 Å"}, "shortest_distances_of_other_pairs_Å": {"Eu–Zn": 2.91, "Ba–Zn": 3.29, "Eu–Eu": 3.32, "Ba–Eu": 3.49, "Ba–Ba": 3.96}, "lowest_mixture_of_other_formulas": [{"formula": "BaEu2ZnO5", "space_group": "Pnma", "share_of_atoms": 0.829, "formation_energy_eV_per_atom": -2.753, "structure_is_from": "the Materials Project"}, {"formula": "BaEu2O4", "space_group": "Pnma", "share_of_atoms": 0.092, "formation_energy_eV_per_atom": -3.057, "structure_is_from": "the Materials Project"}, {"formula": "Ba2ZnO3", "space_group": "C2/c", "share_of_atoms": 0.079, "formation_energy_eV_per_atom": -2.456, "structure_is_from": "the Materials Project"}], "energy_above_that_mixture_meV_per_atom": -5}, "measured": ["Measured at an unlisted temperature: a = 13.961 Å and c = 5.785 Å (Wong-Ng et al., Powder Diffraction 16, 131, 2001; COD 1526948). The relaxed volume is the same. In the measured cell, the relaxed fractional coordinates put every atom within 0.13 Å of its measured place.", "Measured: volume 14.84 Å³/atom (diffraction)."], "structure": {"cell": {"a": 13.973, "c": 5.773}, "sites": [["Ba", "2a", 0, 0, 0], ["Ba", "8h", 0.1381, 0.4683, 0], ["Eu", "8h", 0.1657, 0.7504, 0], ["Eu", "8h", 0.3572, 0.5886, 0], ["Zn", "8h", 0.0424, 0.2533, 0], ["O", "2b", 0, 0, 0.5], ["O", "8h", 0.0319, 0.6258, 0], ["O", "16i", 0.0455, 0.8207, 0.2463], ["O", "16i", 0.1463, 0.2605, 0.2444]], "relaxed_in": "r²SCAN", "before_relaxation": {"source": "a measured one from the Crystallography Open Database", "space_group": "I4/m", "cell": {"a": 13.961, "c": 5.785}, "sites": [["Ba", "2a", 0, 0, 0], ["Ba", "8h", 0.138, 0.4668, 0], ["Eu", "8h", 0.1663, 0.7514, 0], ["Eu", "8h", 0.357, 0.5889, 0], ["Zn", "8h", 0.042, 0.2542, 0], ["O", "2b", 0, 0, 0.5], ["O", "8h", 0.0359, 0.6335, 0], ["O", "16i", 0.0462, 0.822, 0.2553], ["O", "16i", 0.1475, 0.2542, 0.2366]]}}, "notes_on_the_results": {"notes": ["Through its 10 O, Ba1 shares faces with 8 Eu, edges with 4 Eu and 4 Zn, and corners with 10 Ba. Through its 10 O, Ba2 shares faces with 4 Ba, 4 Eu and 3 Zn, edges with 1 Ba and 2 Eu, and corners with 4 Ba, 5 Eu and 1 Zn. Through its 7 O, Eu1 shares faces with 3 Ba and 1 Zn, edges with 2 Ba, 5 Eu and 1 Zn, and corners with 3 Ba, 2 Eu and 2 Zn. Through its 7 O, Eu2 shares faces with 3 Ba and 2 Eu, edges with 1 Ba, 3 Eu and 2 Zn, and corners with 2 Ba, 3 Eu and 2 Zn. Through its 5 O, Zn shares faces with 3 Ba and 1 Eu, edges with 1 Ba and 3 Eu, and corners with 1 Ba and 4 Eu.", "The formation energy is relative to bcc Ba, distorted bcc Eu (antiferromagnetic in r²SCAN), hcp Zn and O₂ molecules.", "The relaxed crystal is itself among the listed phases, one from the Materials Project, and the Materials Project or the COD lists a sample in its space group.", "Its Eu has a moment of about 6 μB, which marks it as trivalent, or nearly so. The real trivalent ion has no moment in its ground state, since its orbital moment, which is left out here, cancels its spin. r²SCAN also puts its one empty majority-spin 4f level at or just above the Fermi level, which closes any real gap or makes it far too narrow.", "The band gap is indirect, from Γ to the zone-boundary point k = (0.5, 0.5, 0). Both edges of the gap belong to the majority spin. The least direct gap within one spin lies at the zone-boundary point k = (0.5, 0.5, 0). Here k is in the reciprocal axes of the conventional cell."]}, "run_times": {"relaxation_and_ground_state": ["The learned potential PET-OMat, first guess at the structure, which DFT may not use (38 atoms): 10 s on 4 vCPUs (AMD EPYC).", "r²SCAN single point, 53 runs (spin-polarised): from 13 s (38 atoms, 45 k-points, light settings) to 2.1 min (76 atoms, 48 k-points, light settings) on 16 vCPUs, summing to 32 min.", "r²SCAN relaxation (38 atoms, 45 k-points, spin-polarised, 5 steps): 35 s on 16 vCPUs (AMD EPYC).", "r²SCAN single point with band energies, 2 runs (38 atoms, 81 k-points, spin-polarised): 32 s (bands at 8 k-points) and 49 s (bands at 37 k-points) on 16 vCPUs (AMD EPYC).", "Together these used 9.0 vCPU-hours."]}}